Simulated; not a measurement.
{"material": "amorphous Ta₀.₈Si₀.₂O₂.₄ on Ga₂AsSb", "family": "amorphous insulators on silicon, germanium and other cubic channels", "design": {"channel": "Ga2AsSb", "host": "Ta", "guest": "Si", "share": 0.2, "nitrogen": 0}, "what": "one periodic stack of amorphous Ta₀.₈Si₀.₂O₂.₄ and Ga₂AsSb(001), with two interfaces", "formula": "Ga48Ta32As20O108Sb20Si8", "method": "A stack is periodic, with two abrupt interfaces on Ga₂AsSb(001), and has no native oxide, interlayer, hydrogen or fixed charge. Both of the channel's faces end in Ga. The insulator has just enough extra anions to take the electrons of the faces' cut bonds. The channel is an unstrained, ordered cell of eight atoms, and not a random alloy. The insulator was melted and quenched between the faces by the learned potential PET-MAD, with every mass set to 25 u, under restraints that keep the channel whole, its back bonds free of anions, the anions apart and the film unpolarised. Then r²SCAN relaxed it for up to about eight steps at one k-point, with the channel's inner planes held, and lined up the two sides by the potentials at their atoms. The insulator's edges are medians over 6 cells of the glass alone, which PET-MAD quenched and r²SCAN relaxed. They are from PBE0 with 1/ε∞ of exact exchange, in one snapshot of PET-MAD's zero-point and 300 K vibrations. The channel's edges are HSE06's at r²SCAN's lattice, with the valence edge raised as spin–orbit coupling raises r²SCAN's. The code is our DFT code, but for the channel's lattice and spin–orbit shift and the glass's ε∞, which are VASP's.", "check_against_measurements": {"summary": "This method failed its check, against internal photoemission from one group on 12 channels and photoemission from seven groups on silicon. Between channels, a change in the insulator's conduction edge over the channel's valence edge was 0.68 eV off (root mean square), where 0.5 was allowed and predicting no change gives 0.70. A change of insulator was 0.69 eV off for electrons, against 0.64, and 0.87 for holes, against 0.92. Without silica, both were about twice as far off as predicting no change. Against internal photoemission, the conduction edges of insulators other than silica lay 0.5 eV too low on silicon, on average, and 0.5 eV too high on germanium. Barriers for holes were 0.7 eV too high on average, and Al₂O₃'s and HfO₂'s on silicon 0.9 to 2.3 eV too high. Nine of the alloy channels weren't compared, SiGe among them. The channel's gap, which the barrier for electrons subtracts, is unchecked, as are the density, the permittivity and the bonds.", "properties": {}}, "caveats": ["The potential feels no long-range field, and it sets where the ions near the interface end up, and so the interface's dipole. Melting eight pairs again in r²SCAN moved their mean barriers by up to 0.7 eV, and the standard errors leave that out.", "A stack has a gap if r²SCAN gives it over 0.3 eV at its one k-point. The others are averaged in, and the mean is unsound if they are the majority.", "By our own rule, a cell is partly crystallised if its cations' strongest Bragg peak is over half a perfect crystal's. Glassy ones have 0.15 to 0.4 of it, and some lie between.", "The hybrid's gaps of these glasses can miss those of real films by about 2 eV either way. Silica's is 9.9 eV against a measured 8.9 (Afanas'ev and Stesmans, 2000)."], "this_stack": {"electron_barrier_ev": 1.793, "hole_barrier_ev": 3.855, "r2scan_gap_at_one_k_point_ev": 1.419}, "mean_of_all_stacks": {"electron_barrier_ev": 1.626, "hole_barrier_ev": 4.023, "percent_with_a_gap": 100.0}, "partly_crystallised": false, "strongest_bragg_peak_of_the_cations": 0.2, "mean_atom_of_the_channel_faces": {"bonds_to_insulator_anions": 2.062, "bonds_to_insulator_cations": 0.188, "bonds_along_the_face": 0.0, "share_with_under_four_bonds": 0.0}, "largest_force_left_ev_angstrom": 0.11, "quench_ps": 13.8, "structure_from_learned_potential": {"lattice_angstrom": [[11.814, 0.0, 0.0], [0.0, 11.814, 0.0], [0.0, 0.0, 34.769]], "sites_fractional": [["Ga", 0.9907, 0.9953, 0.4203], ["Ga", 0.2765, 0.2905, 0.432], ["Ga", 0.0224, 0.4996, 0.4173], ["Ga", 0.2132, 0.7439, 0.4235], ["Ga", 0.5564, 0.0464, 0.4309], ["Ga", 0.7304, 0.2673, 0.4195], ["Ga", 0.4817, 0.4818, 0.418], ["Ga", 0.7762, 0.7927, 0.4178], ["As", 0.1386, 0.3698, 0.3807], ["Sb", 0.3787, 0.1273, 0.391], ["As", 0.1187, 0.8788, 0.3807], ["Sb", 0.3743, 0.6421, 0.3826], ["As", 0.6152, 0.3807, 0.3769], ["Sb", 0.8725, 0.1384, 0.3809], ["As", 0.6307, 0.8947, 0.3826], ["Sb", 0.8734, 0.624, 0.3819], ["Ga", 0.0151, 0.2512, 0.3395], ["Ga", 0.2467, 0.0053, 0.3424], ["Ga", 0.0082, 0.7473, 0.339], ["Ga", 0.2454, 0.5071, 0.3399], ["Ga", 0.5016, 0.2433, 0.3402], ["Ga", 0.7459, 0.0086, 0.3386], ["Ga", 0.5162, 0.7586, 0.3409], ["Ga", 0.7394, 0.5029, 0.3386], ["As", 0.125, 0.125, 0.2973], ["Sb", 0.375, 0.375, 0.2973], ["As", 0.125, 0.625, 0.2973], ["Sb", 0.375, 0.875, 0.2973], ["As", 0.625, 0.125, 0.2973], ["Sb", 0.875, 0.375, 0.2973], ["As", 0.625, 0.625, 0.2973], ["Sb", 0.875, 0.875, 0.2973], ["Ga", 0.0087, 0.0, 0.2548], ["Ga", 0.2413, 0.25, 0.2548], ["Ga", 0.0087, 0.5, 0.2548], ["Ga", 0.2413, 0.75, 0.2548], ["Ga", 0.5087, 0.0, 0.2548], ["Ga", 0.7413, 0.25, 0.2548], ["Ga", 0.5087, 0.5, 0.2548], ["Ga", 0.7413, 0.75, 0.2548], ["As", 0.125, 0.375, 0.2124], ["Sb", 0.375, 0.125, 0.2124], ["As", 0.125, 0.875, 0.2124], ["Sb", 0.375, 0.625, 0.2124], ["As", 0.625, 0.375, 0.2124], ["Sb", 0.875, 0.125, 0.2124], ["As", 0.625, 0.875, 0.2124], ["Sb", 0.875, 0.625, 0.2124], ["Ga", 0.0087, 0.25, 0.1699], ["Ga", 0.2413, 0.0, 0.1699], ["Ga", 0.0087, 0.75, 0.1699], ["Ga", 0.2413, 0.5, 0.1699], ["Ga", 0.5087, 0.25, 0.1699], ["Ga", 0.7413, 0.0, 0.1699], ["Ga", 0.5087, 0.75, 0.1699], ["Ga", 0.7413, 0.5, 0.1699], ["As", 0.125, 0.125, 0.1274], ["Sb", 0.375, 0.375, 0.1274], ["As", 0.125, 0.625, 0.1274], ["Sb", 0.375, 0.875, 0.1274], ["As", 0.625, 0.125, 0.1274], ["Sb", 0.875, 0.375, 0.1274], ["As", 0.625, 0.625, 0.1274], ["Sb", 0.875, 0.875, 0.1274], ["Ga", 0.0082, 0.0064, 0.085], ["Ga", 0.2419, 0.249, 0.0845], ["Ga", 0.0083, 0.5046, 0.0845], ["Ga", 0.2443, 0.7458, 0.0836], ["Ga", 0.4984, 0.0128, 0.0848], ["Ga", 0.7457, 0.2443, 0.0844], ["Ga", 0.5006, 0.5098, 0.0839], ["Ga", 0.7438, 0.7468, 0.0869], ["As", 0.1355, 0.3834, 0.0445], ["Sb", 0.3692, 0.135, 0.0368], ["As", 0.1288, 0.8827, 0.0455], ["Sb", 0.3816, 0.639, 0.0352], ["As", 0.6208, 0.3761, 0.0477], ["Sb", 0.8871, 0.1319, 0.0388], ["As", 0.6354, 0.8911, 0.0523], ["Sb", 0.883, 0.6399, 0.0423], ["Ga", 0.0032, 0.2891, 0.001], ["Ga", 0.2267, 0.0039, 0.997], ["Ga", 0.9822, 0.8118, 0.0029], ["Ga", 0.2449, 0.4962, 0.9966], ["Ga", 0.5293, 0.2518, 0.9999], ["Ga", 0.7418, 0.0012, 0.0046], ["Ga", 0.5216, 0.8025, 0.0052], ["Ga", 0.7616, 0.4814, 0.0127], ["Ta", 0.4802, 0.7606, 0.7559], ["O", 0.8158, 0.5337, 0.745], ["O", 0.7068, 0.9833, 0.9509], ["Ta", 0.6467, 0.1274, 0.9336], ["O", 0.7484, 0.9583, 0.5141], ["Ta", 0.5322, 0.7116, 0.9143], ["O", 0.3332, 0.0875, 0.7352], ["Ta", 0.404, 0.4851, 0.6467], ["Ta", 0.4475, 0.4348, 0.9306], ["O", 0.4707, 0.5917, 0.5417], ["O", 0.1023, 0.1439, 0.8243], ["Ta", 0.7167, 0.9741, 0.7645], ["O", 0.5102, 0.3596, 0.5193], ["O", 0.6061, 0.5339, 0.8322], ["Ta", 0.777, 0.2393, 0.6906], ["O", 0.4387, 0.7348, 0.704], ["Ta", 0.4378, 0.4937, 0.5021], ["O", 0.8398, 0.8962, 0.7377], ["Si", 0.228, 0.5414, 0.8913], ["O", 0.4347, 0.9207, 0.9869], ["O", 0.8589, 0.507, 0.8205], ["O", 0.0926, 0.1137, 0.5259], ["Si", 0.7005, 0.532, 0.7195], ["Ta", 0.3743, 0.2178, 0.615], ["O", 0.9813, 0.2619, 0.4897], ["Ta", 0.143, 0.5981, 0.4892], ["Si", 0.0022, 0.2355, 0.8312], ["O", 0.187, 0.9263, 0.5457], ["O", 0.6198, 0.8374, 0.7613], ["O", 0.2005, 0.2536, 0.4757], ["O", 0.1757, 0.2023, 0.911], ["Ta", 0.4011, 0.8554, 0.6683], ["O", 0.3149, 0.3698, 0.6223], ["O", 0.2587, 0.8759, 0.7005], ["O", 0.5851, 0.5863, 0.7388], ["Ta", 0.8425, 0.849, 0.4971], ["O", 0.5279, 0.5534, 0.4644], ["O", 0.9393, 0.4982, 0.9207], ["Ta", 0.7132, 0.4939, 0.6251], ["Ta", 0.8667, 0.4003, 0.7733], ["O", 0.1259, 0.6345, 0.8945], ["O", 0.464, 0.2778, 0.7315], ["O", 0.4686, 0.6639, 0.8678], ["O", 0.8767, 0.4998, 0.5306], ["O", 0.5809, 0.0612, 0.7535], ["O", 0.7221, 0.5667, 0.6755], ["Ta", 0.8333, 0.3873, 0.9391], ["O", 0.6304, 0.6147, 0.6001], ["O", 0.1361, 0.6038, 0.4306], ["Ta", 0.0278, 0.6298, 0.9372], ["O", 0.1148, 0.5502, 0.9725], ["O", 0.4118, 0.171, 0.663], ["O", 0.6338, 0.1245, 0.5422], ["O", 0.3829, 0.3962, 0.4487], ["O", 0.2788, 0.9898, 0.9432], ["O", 0.7285, 0.4833, 0.9606], ["O", 0.3872, 0.4902, 0.7018], ["Ta", 0.121, 0.0556, 0.9182], ["O", 0.2768, 0.5408, 0.8473], ["Si", 0.4148, 0.9568, 0.9422], ["O", 0.7536, 0.3081, 0.5154], ["O", 0.059, 0.774, 0.9591], ["O", 0.5021, 0.2426, 0.5869], ["O", 0.5481, 0.4408, 0.6426], ["O", 0.5007, 0.8047, 0.6285], ["O", 0.8823, 0.1723, 0.8365], ["O", 0.8689, 0.3153, 0.7281], ["O", 0.0761, 0.016, 0.7292], ["O", 0.8909, 0.8905, 0.4427], ["Ta", 0.3156, 0.9358, 0.5763], ["O", 0.8425, 0.7341, 0.5366], ["O", 0.0671, 0.6212, 0.5369], ["O", 0.178, 0.4189, 0.9037], ["O", 0.4501, 0.4223, 0.8764], ["O", 0.6308, 0.1327, 0.9915], ["O", 0.6453, 0.1641, 0.4447], ["Ta", 0.6238, 0.2838, 0.5481], ["O", 0.6851, 0.3823, 0.584], ["O", 0.9755, 0.7403, 0.5999], ["O", 0.6693, 0.7529, 0.8944], ["O", 0.5866, 0.8219, 0.5504], ["O", 0.7679, 0.2363, 0.9404], ["O", 0.8025, 0.0991, 0.7397], ["Ta", 0.7705, 0.819, 0.9362], ["O", 0.4828, 0.973, 0.6875], ["O", 0.7124, 0.0905, 0.8852], ["O", 0.394, 0.6138, 0.6192], ["O", 0.6181, 0.7659, 0.9637], ["Si", 0.094, 0.3142, 0.9084], ["O", 0.9879, 0.9118, 0.5125], ["O", 0.5372, 0.5622, 0.9388], ["O", 0.0752, 0.0836, 0.4513], ["O", 0.7378, 0.34, 0.7981], ["O", 0.3452, 0.4011, 0.9717], ["O", 0.0934, 0.0493, 0.9721], ["O", 0.9465, 0.9155, 0.6684], ["O", 0.4375, 0.8408, 0.9177], ["O", 0.7859, 0.9009, 0.6033], ["Ta", 0.4336, 0.5424, 0.8338], ["O", 0.0092, 0.3028, 0.9457], ["Ta", 0.2402, 0.9664, 0.744], ["Ta", 0.9221, 0.625, 0.5631], ["Ta", 0.7289, 0.4455, 0.8403], ["Si", 0.0652, 0.9881, 0.5408], ["O", 0.1678, 0.9771, 0.8717], ["Ta", 0.928, 0.887, 0.6147], ["Ta", 0.8501, 0.0262, 0.8606], ["O", 0.4476, 0.0016, 0.555], ["O", 0.4936, 0.06, 0.9269], ["Ta", 0.5857, 0.9749, 0.528], ["O", 0.3672, 0.7897, 0.5662], ["O", 0.3748, 0.8729, 0.7639], ["Ta", 0.9268, 0.0099, 0.7116], ["O", 0.6504, 0.3989, 0.7218], ["O", 0.2732, 0.5195, 0.502], ["O", 0.9942, 0.3267, 0.7953], ["O", 0.8855, 0.1325, 0.6746], ["O", 0.1982, 0.7425, 0.478], ["Ta", 0.51, 0.7143, 0.5819], ["O", 0.5327, 0.2957, 0.9465], ["O", 0.5331, 0.9751, 0.4785], ["Ta", 0.4915, 0.1251, 0.7133], ["O", 0.7707, 0.3488, 0.6532], ["O", 0.0065, 0.9923, 0.583], ["O", 0.18, 0.9524, 0.7952], ["O", 0.7538, 0.9812, 0.8154], ["O", 0.7467, 0.754, 0.4677], ["O", 0.8537, 0.5456, 0.6053], ["O", 0.0191, 0.3102, 0.8697], ["O", 0.4449, 0.4371, 0.7887], ["O", 0.8144, 0.3846, 0.4444], ["O", 0.9774, 0.9613, 0.8315], ["O", 0.2973, 0.9074, 0.629], ["O", 0.8779, 0.3817, 0.9956], ["O", 0.8379, 0.8972, 0.8952], ["O", 0.867, 0.6971, 0.938], ["O", 0.9748, 0.0709, 0.9003], ["Si", 0.1075, 0.0046, 0.8303], ["Ta", 0.4932, 0.431, 0.7385], ["O", 0.3282, 0.5628, 0.9216], ["Ta", 0.8804, 0.3819, 0.4928], ["O", 0.2875, 0.1086, 0.5921], ["O", 0.4301, 0.657, 0.7926], ["O", 0.0154, 0.4879, 0.4722], ["Si", 0.091, 0.1765, 0.4844], ["O", 0.7463, 0.3953, 0.8894], ["O", 0.6315, 0.1726, 0.6889], ["O", 0.846, 0.8728, 0.986]]}, "structure_after_r2scan": {"lattice_angstrom": [[11.814, 0.0, 0.0], [0.0, 11.814, 0.0], [0.0, 0.0, 34.769]], "sites_fractional": [["Ga", 0.9859, 0.9776, 0.42], ["Ga", 0.2699, 0.2749, 0.4322], ["Ga", 0.0166, 0.4871, 0.4175], ["Ga", 0.2093, 0.7304, 0.4256], ["Ga", 0.5504, 0.0302, 0.4304], ["Ga", 0.7224, 0.2505, 0.4195], ["Ga", 0.4768, 0.4686, 0.4172], ["Ga", 0.7698, 0.7793, 0.416], ["As", 0.1365, 0.3619, 0.3811], ["Sb", 0.3749, 0.1171, 0.391], ["As", 0.1173, 0.8659, 0.3814], ["Sb", 0.3719, 0.6344, 0.3842], ["As", 0.6119, 0.37, 0.3769], ["Sb", 0.8726, 0.1293, 0.3823], ["As", 0.6289, 0.8879, 0.3818], ["Sb", 0.8705, 0.6133, 0.3816], ["Ga", 0.0104, 0.2465, 0.3395], ["Ga", 0.2419, 0.9992, 0.3424], ["Ga", 0.0039, 0.7406, 0.3389], ["Ga", 0.242, 0.5036, 0.3402], ["Ga", 0.4958, 0.2359, 0.3398], ["Ga", 0.744, 0.006, 0.3384], ["Ga", 0.5116, 0.7536, 0.3407], ["Ga", 0.7339, 0.4966, 0.3383], ["As", 0.125, 0.125, 0.2973], ["Sb", 0.375, 0.375, 0.2973], ["As", 0.125, 0.625, 0.2973], ["Sb", 0.375, 0.875, 0.2973], ["As", 0.625, 0.125, 0.2973], ["Sb", 0.875, 0.375, 0.2973], ["As", 0.625, 0.625, 0.2973], ["Sb", 0.875, 0.875, 0.2973], ["Ga", 0.0087, 0.0, 0.2548], ["Ga", 0.2413, 0.25, 0.2548], ["Ga", 0.0087, 0.5, 0.2548], ["Ga", 0.2413, 0.75, 0.2548], ["Ga", 0.5087, 0.0, 0.2548], ["Ga", 0.7413, 0.25, 0.2548], ["Ga", 0.5087, 0.5, 0.2548], ["Ga", 0.7413, 0.75, 0.2548], ["As", 0.125, 0.375, 0.2124], ["Sb", 0.375, 0.125, 0.2124], ["As", 0.125, 0.875, 0.2124], ["Sb", 0.375, 0.625, 0.2124], ["As", 0.625, 0.375, 0.2124], ["Sb", 0.875, 0.125, 0.2124], ["As", 0.625, 0.875, 0.2124], ["Sb", 0.875, 0.625, 0.2124], ["Ga", 0.0087, 0.25, 0.1699], ["Ga", 0.2413, 0.0, 0.1699], ["Ga", 0.0087, 0.75, 0.1699], ["Ga", 0.2413, 0.5, 0.1699], ["Ga", 0.5087, 0.25, 0.1699], ["Ga", 0.7413, 0.0, 0.1699], ["Ga", 0.5087, 0.75, 0.1699], ["Ga", 0.7413, 0.5, 0.1699], ["As", 0.125, 0.125, 0.1274], ["Sb", 0.375, 0.375, 0.1274], ["As", 0.125, 0.625, 0.1274], ["Sb", 0.375, 0.875, 0.1274], ["As", 0.625, 0.125, 0.1274], ["Sb", 0.875, 0.375, 0.1274], ["As", 0.625, 0.625, 0.1274], ["Sb", 0.875, 0.875, 0.1274], ["Ga", 0.011, 0.0034, 0.0851], ["Ga", 0.2435, 0.2464, 0.0845], ["Ga", 0.0093, 0.5032, 0.0846], ["Ga", 0.2453, 0.7434, 0.0836], ["Ga", 0.4994, 0.0107, 0.0846], ["Ga", 0.7473, 0.2417, 0.0846], ["Ga", 0.5018, 0.5075, 0.0838], ["Ga", 0.7455, 0.7449, 0.0868], ["As", 0.1342, 0.3788, 0.0447], ["Sb", 0.3676, 0.1293, 0.0361], ["As", 0.1271, 0.8759, 0.045], ["Sb", 0.3805, 0.6341, 0.0346], ["As", 0.6197, 0.3696, 0.0477], ["Sb", 0.8859, 0.1246, 0.0387], ["As", 0.635, 0.8867, 0.0517], ["Sb", 0.8821, 0.6346, 0.0414], ["Ga", 0.0019, 0.2812, 0.0019], ["Ga", 0.2268, 0.9947, 0.997], ["Ga", 0.9812, 0.8033, 0.0017], ["Ga", 0.2443, 0.4892, 0.9971], ["Ga", 0.5297, 0.2429, 0.0002], ["Ga", 0.7424, 0.9936, 0.0037], ["Ga", 0.5197, 0.7951, 0.0054], ["Ga", 0.7612, 0.4738, 0.013], ["Ta", 0.4798, 0.7342, 0.7554], ["O", 0.8116, 0.5125, 0.743], ["O", 0.7052, 0.9745, 0.9502], ["Ta", 0.6447, 0.1188, 0.9333], ["O", 0.742, 0.9302, 0.516], ["Ta", 0.5284, 0.7002, 0.9139], ["O", 0.3319, 0.0622, 0.7338], ["Ta", 0.3969, 0.4542, 0.6474], ["Ta", 0.4462, 0.4246, 0.9315], ["O", 0.4613, 0.5647, 0.5416], ["O", 0.1015, 0.1295, 0.8239], ["Ta", 0.7149, 0.9475, 0.7647], ["O", 0.5113, 0.3351, 0.5166], ["O", 0.6049, 0.5196, 0.8316], ["Ta", 0.7777, 0.2127, 0.691], ["O", 0.4343, 0.7085, 0.704], ["Ta", 0.4329, 0.468, 0.5005], ["O", 0.842, 0.8719, 0.7397], ["Si", 0.2251, 0.527, 0.8909], ["O", 0.4317, 0.9114, 0.9863], ["O", 0.8588, 0.4959, 0.8187], ["O", 0.0849, 0.0903, 0.5257], ["Si", 0.6945, 0.5059, 0.7186], ["Ta", 0.3679, 0.1904, 0.614], ["O", 0.9768, 0.2376, 0.487], ["Ta", 0.1387, 0.5771, 0.4902], ["Si", 0.0014, 0.2213, 0.8307], ["O", 0.1742, 0.8998, 0.5473], ["O", 0.6193, 0.8107, 0.7617], ["O", 0.1981, 0.2308, 0.4763], ["O", 0.1708, 0.1881, 0.9112], ["Ta", 0.3987, 0.829, 0.6681], ["O", 0.3061, 0.3385, 0.6241], ["O", 0.2562, 0.8498, 0.7007], ["O", 0.5802, 0.5611, 0.7386], ["Ta", 0.835, 0.8251, 0.4956], ["O", 0.5222, 0.5358, 0.4647], ["O", 0.9383, 0.4897, 0.9207], ["Ta", 0.7056, 0.4643, 0.624], ["Ta", 0.8653, 0.3845, 0.7734], ["O", 0.1249, 0.6221, 0.8939], ["O", 0.4627, 0.25, 0.732], ["O", 0.465, 0.6477, 0.8675], ["O", 0.869, 0.4732, 0.5304], ["O", 0.5785, 0.0338, 0.7522], ["O", 0.7119, 0.5386, 0.6742], ["Ta", 0.8335, 0.3775, 0.9396], ["O", 0.6214, 0.5829, 0.5993], ["O", 0.1262, 0.5937, 0.4321], ["Ta", 0.0272, 0.6215, 0.9369], ["O", 0.1141, 0.5432, 0.9723], ["O", 0.4155, 0.143, 0.6613], ["O", 0.6264, 0.0952, 0.5432], ["O", 0.3798, 0.3788, 0.448], ["O", 0.2771, 0.9805, 0.9429], ["O", 0.7266, 0.4714, 0.9609], ["O", 0.382, 0.4607, 0.7028], ["Ta", 0.1166, 0.0412, 0.9183], ["O", 0.2745, 0.5225, 0.8471], ["Si", 0.4127, 0.9472, 0.9415], ["O", 0.7523, 0.2786, 0.5156], ["O", 0.0593, 0.7671, 0.958], ["O", 0.489, 0.2188, 0.5834], ["O", 0.5407, 0.4084, 0.6428], ["O", 0.4952, 0.7737, 0.6285], ["O", 0.8815, 0.1577, 0.8355], ["O", 0.8619, 0.2904, 0.7299], ["O", 0.0755, 0.9894, 0.7285], ["O", 0.8834, 0.8738, 0.4419], ["Ta", 0.3062, 0.9102, 0.5762], ["O", 0.8391, 0.7057, 0.5339], ["O", 0.0616, 0.5937, 0.5385], ["O", 0.1749, 0.405, 0.904], ["O", 0.4501, 0.4073, 0.8772], ["O", 0.6298, 0.1227, 0.9912], ["O", 0.637, 0.1488, 0.4452], ["Ta", 0.6192, 0.2552, 0.5464], ["O", 0.6781, 0.3481, 0.5846], ["O", 0.9612, 0.7154, 0.6001], ["O", 0.6663, 0.7375, 0.8944], ["O", 0.5759, 0.7928, 0.5499], ["O", 0.7662, 0.2273, 0.9409], ["O", 0.7977, 0.0719, 0.7377], ["Ta", 0.7669, 0.8079, 0.9363], ["O", 0.484, 0.9452, 0.6868], ["O", 0.7124, 0.0821, 0.885], ["O", 0.3894, 0.5823, 0.6196], ["O", 0.6152, 0.7577, 0.9634], ["Si", 0.0904, 0.3006, 0.9085], ["O", 0.9813, 0.8884, 0.5108], ["O", 0.5337, 0.5532, 0.9402], ["O", 0.0762, 0.0588, 0.4514], ["O", 0.7387, 0.3259, 0.7995], ["O", 0.3441, 0.392, 0.9725], ["O", 0.091, 0.0363, 0.9721], ["O", 0.9387, 0.8889, 0.6677], ["O", 0.4356, 0.8315, 0.9168], ["O", 0.7709, 0.8732, 0.6045], ["Ta", 0.4322, 0.5227, 0.8345], ["O", 0.0061, 0.293, 0.9459], ["Ta", 0.241, 0.9411, 0.7442], ["Ta", 0.9157, 0.5987, 0.5623], ["Ta", 0.7308, 0.436, 0.8405], ["Si", 0.0546, 0.9644, 0.5402], ["O", 0.1643, 0.963, 0.8719], ["Ta", 0.9144, 0.8619, 0.6141], ["Ta", 0.8473, 0.0131, 0.8604], ["O", 0.437, 0.9718, 0.5533], ["O", 0.4915, 0.0511, 0.9267], ["Ta", 0.5783, 0.947, 0.5273], ["O", 0.3577, 0.7619, 0.5674], ["O", 0.3739, 0.8472, 0.7634], ["Ta", 0.9263, 0.9831, 0.7112], ["O", 0.6459, 0.3734, 0.7226], ["O", 0.2675, 0.4945, 0.5013], ["O", 0.9949, 0.3131, 0.7951], ["O", 0.8891, 0.1096, 0.6746], ["O", 0.1967, 0.7212, 0.4804], ["Ta", 0.5002, 0.6844, 0.5811], ["O", 0.532, 0.2858, 0.9467], ["O", 0.5298, 0.9526, 0.4776], ["Ta", 0.491, 0.0995, 0.712], ["O", 0.7704, 0.3233, 0.654], ["O", 0.9899, 0.9681, 0.5816], ["O", 0.1798, 0.9362, 0.7956], ["O", 0.7495, 0.9645, 0.8154], ["O", 0.7362, 0.7368, 0.4656], ["O", 0.8455, 0.517, 0.6046], ["O", 0.0167, 0.2954, 0.8695], ["O", 0.4438, 0.4134, 0.7901], ["O", 0.8031, 0.3687, 0.4455], ["O", 0.9752, 0.9473, 0.8312], ["O", 0.2946, 0.8817, 0.6292], ["O", 0.8785, 0.3757, 0.9961], ["O", 0.8313, 0.884, 0.8942], ["O", 0.8657, 0.6878, 0.9384], ["O", 0.9698, 0.0564, 0.9001], ["Si", 0.1055, 0.99, 0.8302], ["Ta", 0.4885, 0.4046, 0.7393], ["O", 0.3256, 0.549, 0.9211], ["Ta", 0.8756, 0.3577, 0.492], ["O", 0.2786, 0.0801, 0.5926], ["O", 0.4261, 0.634, 0.7921], ["O", 0.011, 0.4683, 0.4724], ["Si", 0.0881, 0.1533, 0.484], ["O", 0.7497, 0.3839, 0.8892], ["O", 0.631, 0.1477, 0.6886], ["O", 0.8441, 0.8647, 0.9849]]}, "definitions": "The barrier for holes is the channel's valence edge less the insulator's, and that for electrons is the insulator's conduction edge less the channel's. By our own rule, the glass's valence edge passes over one filled level for every 20 anions, which in oxides usually puts it 0.2 to 0.7 eV under the highest, and with nitrogen can put it further. Its conduction edge passes over up to as many empty levels that are spread over fewer than ten atoms.", "run_times": ["r²SCAN and HSE06 on the channel's crystal in our DFT code (8 atoms): 91 s on 16 vCPUs (AMD EPYC).", "melt, quench and vibrations of the glass with PET-MAD, 6 runs (102 atoms): 1,055 to 2,287 s each on 4 vCPUs (AMD EPYC, Intel Xeon).", "r²SCAN relaxation of the glass in our DFT code, 6 runs (102 atoms): 179 to 364 s each on 16 vCPUs (AMD EPYC, Intel Xeon).", "levels of the glass in our DFT code, once with HSE06 and twice with dielectric-dependent PBE0, 6 runs (102 atoms): 189 to 661 s each on 16 vCPUs (AMD EPYC, Intel Xeon).", "melt and quench of the insulator on the channel with PET-MAD, 10 runs (236 atoms): 556 to 1,255 s each on 16 vCPUs (AMD EPYC, Intel Xeon).", "r²SCAN relaxation of the stack in our DFT code, 10 runs (236 atoms): 206 to 521 s each on 16 vCPUs (AMD EPYC, Intel Xeon)."]}